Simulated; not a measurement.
{"material": "amorphous Sn₆₅Zn₂₃Si₁₂ oxide", "family": "amorphous oxide semiconductors", "design": {"base": "Sn", "second": "Zn", "second_percent": 23, "third": "Si", "third_percent": 12, "fourth": null, "fourth_percent": 0}, "nominal_atomic_percent": {"O": 63.9, "Si": 4.33, "Sn": 23.47, "Zn": 8.3}, "method": "One cell of this glass, which learned potentials quenched from the melt and DFT then relaxed. One cell's values scatter about the glass's. Springs kept the hot anions from pairing. So fast a quench leaves more disorder than a real glass has, and the composition may really crystallise or unmix. VASP then calculated the cells in r²SCAN+rVV10 at one k-point, without spin. A cell counts as relaxed if no force is over 0.15 eV/Å. A learned potential proposes how the ions follow a strain or a field, and directions in which it slides are pinned. That can leave one cell's modulus a fifth too high. The moduli are Voigt's averages, an upper bound. Neighbours are counted within 1.32 times the cation's usual distance to its three nearest anions, and their means are over the cations. The mean bond length averages each kind of bond's median. The formation energy is from the elements' crystals and molecules, whose runs had their own cutoff and k-meshes, with no correction. The electrons' responses are plain r²SCAN's. ε∞ is from our DFT code, by perturbation theory on a 3×3×3 mesh, with the cells as VASP had relaxed them. The ions' part of κ is VASP's, with Born charges from a finite field at one k-point. The spectrum is VASP's, of independent electrons on a 3×3×3 mesh, with the empty bands raised by HSE06's shift. Tauc's line is fitted where α is 30,000 to 200,000 per cm, and no gap is given where it ends well below the cells' lowest transitions. The index is at 633 nm, from our DFT code's ε∞, with that spectrum's dispersion.", "check_against_measurements": {"summary": "Against measurements on dense films and bulk glasses of oxides and oxynitrides, this method's mean error, and its root-mean-square error in a change, were: density 1% low and 5% (45 cases); Young's modulus 18% low and 21% (29 cases); index 1% high and 3% (34 cases); dielectric constant κ 3% low and 37% (76 cases); Tauc gap 13% low and 23% (31 cases, and 1 with no value). Over amorphous materials of all sorts, they were 1% high and 2% for 50 bond lengths, and 1% high and 13% for 53 coordination numbers. No formation energy or thermal conductivity was compared. Those cases had ε∞ from VASP's finite field at one k-point, so the index and κ with our DFT code's ε∞ haven't been compared with measurements.", "properties": {"density": {"bar": "met", "least_change_taken_as_resolved": "12%"}, "Young's modulus": {"bar": "missed, with an error in a change of 21% (23% among films), against a bar of 11% and 64% for predicting no change", "least_change_taken_as_resolved": "26%"}, "refractive index": {"bar": "missed, with an error in a change of 4.1% among films, against a bar of 3.5% and 19% for predicting no change", "least_change_taken_as_resolved": "7%"}, "dielectric constant κ": {"bar": "missed, with an error in a change of 37% (45% among films), against a bar of 15% and 90% for predicting no change", "least_change_taken_as_resolved": "57%"}, "mean bond length": {"bar": "missed, with an error in a change of 2.7% among films, against a bar of 2% and 22% for predicting no change", "least_change_taken_as_resolved": "4%"}, "mean coordination number": {"bar": "missed, with an error in a change of 13% (15% among films), against a bar of 10% and 69% for predicting no change", "least_change_taken_as_resolved": "17%"}}}, "atoms_in_the_cell": {"O": 64, "Si": 5, "Sn": 23, "Zn": 8}, "density_g_per_cm3": 5.856, "youngs_modulus_gpa": 109.367, "mean_coordination": 5.222, "mean_bond_length_angstrom": 2.003, "formation_energy_ev_per_atom": -1.878, "static_dielectric_constant": 12.837, "refractive_index": 2.046, "tauc_gap_ev": 2.431, "bulk_modulus_gpa": 89.846, "shear_modulus_gpa": 42.157, "electronic_dielectric_constant": 3.986, "hse06_gap_between_levels_at_gamma_ev": 2.113, "failures": [], "structure_from_the_learned_potential": {"cubic_cell_side_angstrom": 10.794, "positions_angstrom": {"O": [[7.573, 4.708, 4.518], [4.606, 7.56, 5.409], [9.235, 8.287, 9.556], [6.165, 2.539, 1.68], [5.877, 10.592, 1.312], [4.072, 4.698, 8.425], [3.637, 0.993, 1.386], [6.911, 4.883, 9.334], [1.856, 9.337, 0.929], [0.999, 9.14, 8.776], [7.526, 8.269, 1.049], [1.356, 4.399, 7.957], [7.858, 6.925, 6.061], [0.898, 6.338, 9.794], [5.2, 10.203, 3.801], [7.058, 1.961, 3.927], [8.093, 2.546, 10.316], [8.136, 9.827, 7.302], [1.481, 6.721, 7.259], [10.403, 8.175, 3.917], [7.917, 3.723, 7.277], [10.623, 5.367, 5.346], [2.128, 0.708, 9.008], [3.775, 7.714, 8.31], [5.585, 5.704, 6.727], [6.664, 5.448, 1.744], [8.035, 9.978, 3.868], [10.781, 6.151, 1.861], [9.823, 5.578, 8.058], [10.222, 8.872, 1.103], [9.082, 1.479, 5.502], [1.408, 4.038, 2.634], [2.893, 5.009, 5.69], [10.695, 0.29, 3.342], [0.842, 1.317, 0.94], [7.187, 10.717, 9.656], [4.993, 5.243, 3.781], [5.307, 2.584, 9.564], [2.03, 8.674, 5.716], [6.305, 7.825, 9.46], [2.397, 3.158, 10.443], [3.503, 2.27, 3.752], [6.447, 1.088, 7.368], [8.804, 5.739, 10.687], [10.096, 8.164, 6.423], [2.593, 6.168, 1.412], [7.176, 7.617, 3.736], [1.824, 6.573, 3.731], [2.82, 2.35, 7.155], [10.519, 3.393, 10.059], [9.141, 2.822, 2.376], [8.492, 0.514, 1.337], [10.442, 2.319, 7.708], [0.146, 10.764, 6.706], [5.462, 9.641, 7.952], [3.476, 10.788, 6.122], [5.372, 2.998, 6.145], [2.62, 9.671, 3.206], [0.766, 2.248, 5.324], [4.036, 3.918, 1.51], [4.862, 5.985, 0.003], [4.794, 8.063, 2.122], [9.963, 0.146, 9.893], [4.162, 9.398, 10.232]], "Si": [[10.501, 1.498, 6.315], [0.638, 5.79, 8.312], [1.423, 5.675, 2.429], [4.913, 8.551, 9.078], [6.837, 10.476, 8.024]], "Sn": [[9.985, 9.398, 7.97], [6.889, 6.423, 10.718], [2.472, 2.584, 1.778], [3.74, 9.243, 4.841], [8.579, 9.688, 0.084], [5.918, 4.05, 7.784], [0.657, 9.399, 2.7], [8.859, 1.022, 3.493], [1.474, 2.584, 8.693], [3.818, 9.77, 1.36], [10.305, 7.016, 0.18], [4.117, 4.135, 10.319], [6.522, 9.129, 2.634], [4.474, 5.951, 1.995], [0.79, 7.131, 5.334], [3.625, 6.279, 7.011], [1.122, 10.483, 10.31], [6.437, 1.463, 0.067], [7.327, 3.792, 2.767], [9.778, 2.029, 0.544], [6.262, 6.296, 4.96], [8.669, 8.402, 4.995], [8.84, 4.149, 9.148]], "Zn": [[2.538, 1.532, 5.303], [2.038, 9.99, 7.293], [7.26, 2.228, 5.908], [1.201, 4.089, 5.859], [8.889, 5.2, 6.135], [5.167, 1.336, 3.031], [4.108, 3.813, 4.837], [4.491, 1.411, 7.215]]}}, "structure_relaxed_by_dft": {"cubic_cell_side_angstrom": 10.78, "positions_angstrom": {"O": [[7.567, 4.712, 4.519], [4.586, 7.541, 5.404], [9.225, 8.27, 9.542], [6.165, 2.552, 1.663], [5.871, 10.587, 1.324], [4.052, 4.692, 8.415], [3.628, 0.995, 1.349], [6.888, 4.858, 9.337], [1.865, 9.304, 0.921], [1.007, 9.121, 8.776], [7.51, 8.257, 1.055], [1.353, 4.396, 7.933], [7.832, 6.929, 6.082], [0.907, 6.328, 9.783], [5.21, 10.19, 3.82], [7.047, 1.967, 3.917], [8.079, 2.525, 10.284], [8.14, 9.821, 7.271], [1.477, 6.72, 7.24], [10.37, 8.171, 3.915], [7.908, 3.712, 7.269], [10.599, 5.369, 5.32], [2.125, 0.714, 9.008], [3.769, 7.694, 8.307], [5.57, 5.68, 6.722], [6.664, 5.451, 1.744], [8.029, 9.976, 3.871], [10.749, 6.127, 1.86], [9.805, 5.571, 8.05], [10.213, 8.857, 1.106], [9.067, 1.47, 5.492], [1.417, 4.036, 2.66], [2.883, 5.0, 5.665], [10.689, 0.287, 3.34], [0.841, 1.313, 0.953], [7.172, 10.681, 9.643], [4.992, 5.237, 3.769], [5.277, 2.571, 9.55], [2.016, 8.68, 5.7], [6.313, 7.812, 9.446], [2.382, 3.17, 10.437], [3.494, 2.256, 3.741], [6.446, 1.097, 7.379], [8.792, 5.724, 10.664], [10.084, 8.143, 6.425], [2.578, 6.151, 1.389], [7.167, 7.611, 3.743], [1.823, 6.607, 3.703], [2.818, 2.342, 7.155], [10.505, 3.392, 10.052], [9.134, 2.834, 2.366], [8.479, 0.513, 1.342], [10.425, 2.311, 7.705], [0.151, 10.747, 6.708], [5.477, 9.594, 7.897], [3.485, 10.775, 6.121], [5.364, 2.986, 6.13], [2.628, 9.677, 3.197], [0.757, 2.241, 5.305], [4.033, 3.91, 1.52], [4.849, 5.984, 0.002], [4.783, 8.057, 2.118], [9.95, 0.147, 9.886], [4.186, 9.416, 10.197]], "Si": [[10.485, 1.493, 6.308], [0.637, 5.786, 8.297], [1.414, 5.669, 2.424], [4.92, 8.536, 9.051], [6.837, 10.456, 8.006]], "Sn": [[9.982, 9.381, 7.965], [6.88, 6.407, 10.704], [2.467, 2.579, 1.778], [3.734, 9.234, 4.837], [8.569, 9.667, 0.091], [5.901, 4.029, 7.78], [0.667, 9.376, 2.703], [8.854, 1.027, 3.482], [1.473, 2.59, 8.684], [3.819, 9.762, 1.343], [10.293, 6.999, 0.177], [4.108, 4.132, 10.311], [6.516, 9.119, 2.64], [4.453, 5.952, 1.992], [0.786, 7.129, 5.32], [3.608, 6.257, 7.006], [1.124, 10.468, 10.306], [6.42, 1.457, 0.06], [7.317, 3.799, 2.768], [9.763, 2.021, 0.54], [6.25, 6.294, 4.963], [8.647, 8.405, 5.015], [8.823, 4.134, 9.131]], "Zn": [[2.54, 1.534, 5.303], [2.052, 9.976, 7.297], [7.255, 2.225, 5.9], [1.185, 4.085, 5.821], [8.873, 5.203, 6.132], [5.171, 1.34, 3.036], [4.113, 3.806, 4.822], [4.493, 1.399, 7.201]]}}, "run_times": ["r²SCAN response to a field in our DFT code, 4 runs (97 to 102 atoms): 27 to 32 s each on one H100."]}